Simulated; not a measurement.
{"formula": "NbCrRuZn", "space_group": "F-43m", "property": "optical response and colour of a metal", "method": {"name": "r²SCAN", "program": "dft", "known_error": "In our tests on 21 metals, its reflectance near 633 nm missed the measured one by 4 percentage points in the median, but by 19 to 28 in copper, TiN and AuAl₂, and in an earlier test by 38 in VN."}, "notes": ["The spectrum is that of independent particles, without local fields or spin–orbit coupling. The free electrons' damping isn't calculated, but taken as 0.1 eV. The transitions between bands are smeared by 0.1 eV, and their lifetimes, which would smooth peaks and dips, are left out.", "A reflectance is a flat surface's at normal incidence, and the colour is that of its mirror reflection in daylight. They and ε are means over polarisations. The film is free-standing and has that mean ε, and the sunlight is AM1.5G. The sphere is far smaller than the wavelength, and a value for a range is a mean over photon energy. The dip is the lowest clear local minimum from 390 to 750 nm, and its place is only rough.", "These are the figures of the magnetic order that is given, and can change much with that order. The plasma energy and colour can be far off if the moments are false.", "The remaining notes are on the crystal's structure and ground state.", "r²SCAN puts the magnetic metals Cr, Fe and Co too low in energy beside many of their compounds, so one that has been made can seem unstable, most of all where that element is among its competing phases.", "r²SCAN can give a metal moments that are too large, or that the real one lacks, and can choose the wrong order."], "caution": "Some of these results are doubtful; see the notes after them.", "structure": {"cell": {"a": 6.159}, "sites": [["Nb", "4a", 0, 0, 0], ["Cr", "4c", 0.25, 0.25, 0.25], ["Ru", "4d", 0.75, 0.75, 0.75], ["Zn", "4b", 0.5, 0.5, 0.5]], "relaxed_in": "r²SCAN", "starting_structure": "a calculated one from the Open Quantum Materials Database"}, "values": {"unscreened_plasma_energy_of_free_electrons_eV": null, "lowest_plasmon_eV": null, "interband_onset_eV": null, "reflectance_percent": {"450 nm": 53, "550 nm": 50, "633 nm": 57, "650 nm": 58}, "permittivity_at_633_nm": {"ε1": 7.2, "ε2": 30}, "dip_in_reflectance": {"wavelength_nm": 540, "reflectance_percent": 50}, "interband_ε2": {"0.5 eV": 13, "0.75 eV": 13, "1 eV": 21, "1.25 eV": 41, "1.5 eV": 46, "2 eV": 28, "3 eV": 36, "5 eV": 8.4}, "colour_CIELAB": {"L*": 77, "a*": 4, "b*": -1, "C*": 5}, "sunlight_absorbed_by_an_opaque_piece_percent": 42, "daylight_through_a_10_nm_film_percent": 18, "absorption_of_a_small_sphere_in_water_um2_per_um3": {"400 to 700 nm": 7.1, "700 to 1350 nm": 2.1}, "mean_interband_ε2_from_800_to_2500_nm": 28}, "ground_state": {"method": "r²SCAN", "program": "dft", "energy_above_hull_meV_per_atom": 25, "magnetic_order": "ferromagnetic"}, "notes_on_the_results": {"notes": ["In this method it is a semimetal, whose few free carriers depend on how the Fermi level is smeared. Their plasma energy comes out about 0.9 eV, which is too rough to count as a value, and the plasmon gets none either.", "Up to 8 eV, the mean ε₂ of the transitions between bands has local peaks of 53 at 1.4 eV and 40 at 3.2 eV. It is already over 1 at 0.3 eV, the lowest energy that is looked at, so no onset is given.", "Between 0.5 and 5 eV, a small sphere of it in water absorbs with its most prominent peak at 2.56 eV, where its cross-section for each volume is 8.1 μm² per μm³ and ε is 13 + 23i. By 5 eV that cross-section has risen further, to 60. The sphere's plasmon needs ε₁ near −3.5 and a small ε₂."]}, "run_times": {"this_property": ["r²SCAN single point with independent-particle optics (4 atoms, 15×15×15 k-mesh, 63 bands, k·p interpolation between the k-points, spin-polarised): 1.9 min on 4 vCPUs (Intel Xeon)."]}}